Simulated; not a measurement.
{"formula": "YNiZn4", "space_group": "P-6m2", "property": "relaxed structure and formation energy", "method": {"name": "r²SCAN", "program": "dft", "known_error": "On alloys and other crystals with few anions or none in our tests, it missed measured formation enthalpies by 0.05 eV per atom and volumes by 1.5% on average. Its competing phases and elements may have used one too. Put on one zero, their energies agreed within 0.13 meV per atom in nine of ten, but about one magnetic run in fifty ended in another state."}, "notes": ["A learned potential took the relaxation's first steps, and DFT finished it. No distortion of lower symmetry was looked for, except any that an order of spins or orbitals brings, so the crystal may be unstable against one.", "The hull is built from a list of measured and predicted phases of these elements, in the same method. Most of those were relaxed by a learned potential and then loosely by DFT, which in a few left the potential's cell as it was.", "In our tests the cohesive energies of 22 transition metals missed by 0.4 eV per atom on average, and a compound carries its elements' errors in proportion.", "The states at the Fermi level are averaged over about 0.1 eV.", "A label such as Zn1 counts that element's sites, in the structure's order.", "Our list of phases has no other structure of this formula, so none was compared."], "structure": {"cell": {"a": 5.128, "c": 4.15}, "sites": [["Y", "1a", 0, 0, 0], ["Ni", "1c", "1/3", "2/3", 0], ["Zn", "1e", "2/3", "1/3", 0], ["Zn", "3k", 0.4964, 0.5036, 0.5]], "relaxed_in": "r²SCAN", "before_relaxation": {"source": "a guess, made by putting other elements into another crystal's structure, and relaxing or resizing it with learned potentials", "space_group": "P-6m2", "cell": {"a": 5.123, "c": 4.154}, "sites": [["Y", "1a", 0, 0, 0], ["Ni", "1c", "1/3", "2/3", 0], ["Zn", "1e", "2/3", "1/3", 0], ["Zn", "3k", 0.4966, 0.5034, 0.5]]}}, "values": {"formation_energy_eV_per_atom": -0.378, "energy_above_hull_meV_per_atom": 6, "cohesive_energy_eV_per_atom": 2.82, "band_gap_eV": 0.0, "states_at_fermi_level_per_eV_per_atom": 0.51, "unenhanced_sommerfeld_coefficient_mJ_per_K2_per_mol_of_atoms": 1.21, "density_g_per_cm3": 7.19, "volume_Å3_per_atom": 15.75, "magnetic_order": "none", "dimensions_of_bonding": 3, "is_polar": false, "nearest_neighbours_Å": {"Zn–Zn": 2.51, "Ni–Zn": 2.53, "Y–Ni": 2.96}, "neighbours": {"Y": "3 Ni at 2.96 Å and 15 Zn (3 at 2.96 and 12 at 3.30 Å)", "Ni": "9 Zn (6 at 2.53 and 3 at 2.96 Å) and 3 Y at 2.96 Å", "Zn1": "6 Zn at 2.57 Å, 3 Y at 2.96 Å and 3 Ni at 2.96 Å", "Zn2": "6 Zn (2 at 2.51, 2 at 2.57 and 2 at 2.62 Å), 2 Ni at 2.53 Å and 4 Y at 3.30 Å [icosahedron]"}, "lowest_mixture_of_other_formulas": [{"formula": "Y2Ni3Zn14", "space_group": "R-3m", "share_of_atoms": 0.559, "formation_energy_eV_per_atom": -0.35, "structure_is_from": "our own calculations"}, {"formula": "YNi2Zn3", "space_group": "P6/mmm", "share_of_atoms": 0.235, "formation_energy_eV_per_atom": -0.407, "structure_is_by_analogy": true}, {"formula": "YZn2", "space_group": "Imma", "share_of_atoms": 0.206, "formation_energy_eV_per_atom": -0.453, "structure_is_by_analogy": true}], "energy_above_that_mixture_meV_per_atom": 6}, "notes_on_the_results": {"notes": ["The formation energy is relative to hcp Y (ferromagnetic in r²SCAN, unlike the real metal; the moments lower it by about 40 meV per atom), ferromagnetic fcc Ni and hcp Zn.", "The relaxed crystal is itself among the listed phases, one built by analogy with a form of CeNiZn₄.", "No lower state came from starting with parallel or opposed spins."]}, "run_times": {"relaxation_and_ground_state": ["The learned potential PET-OMat, first guess at the structure, which DFT may not use (6 atoms): 9 s on 4 vCPUs (AMD EPYC).", "r²SCAN single point, 11 runs: from 8 s (6 atoms, 441 k-points, light settings) to 73 s (12 atoms, 216 k-points, spin-polarised, light settings) on 4 vCPUs (AMD EPYC), summing to 3.7 min.", "r²SCAN single point (12 atoms, 240 k-points, spin-polarised, light settings): 19 s on 16 vCPUs (AMD EPYC).", "r²SCAN relaxation (6 atoms, 576 k-points, 6 steps): 18 s on 4 vCPUs (AMD EPYC).", "r²SCAN single point with band energies (6 atoms, 640 k-points, bands at 209 k-points): 24 s on 4 vCPUs (AMD EPYC).", "Together these used 23 vCPU-minutes."]}}